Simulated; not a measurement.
{"formula": "Li(O2)4", "space_group": "R-3m", "property": "phonon spectrum", "method": {"name": "harmonic phonons by finite displacements in r²SCAN", "program": "The DFT code for the forces and phonopy 4.13 for the interpolation, with our own scripts for the force constants and sums", "known_error": "In our tests on crystals that r²SCAN makes magnetic metals, the highest optical frequency at Γ, without any longitudinal shift, was typically 4% from the measured one and at worst 19% (12 crystals), but it gave a stable ferromagnet (hcp Co) a large imaginary mode in two programs."}, "notes": ["The force constants are from frozen waves at 4 distinct wavevectors, on a superlattice that is at least 10 Å across. The softest waves were calculated again with more k-points.", "The electrons are smeared by 0.15 eV, which weakens any anomaly that comes from the Fermi surface.", "The sums over the modes are given whether or not the crystal survives to each temperature, and leave out anharmonicity, thermal expansion, the electrons' part and the spins' part.", "The forces are those of its calculated ferrimagnetic order at 0 K.", "The k-points can move a metal's low modes far: in our tests a denser mesh raised one by half in one metal, and made a large imaginary one real in another.", "The spectrum is that of this magnetic state, and weak moments that the real metal lacks could hide an instability.", "An instability that the Fermi surface causes between the calculated wavevectors could be missed, as could a weak one to a uniform strain.", "The Debye temperature is that of a Debye spectrum with the same mean frequency, and can lie far from the usual one, which rests on the sound waves.", "The dispersion's lines are in the reciprocal axes of the conventional cell, and run from Γ up to the wave that doubles the primitive cell. A point with * is interpolated, which is least sure for the lowest branches, and can make a real mode imaginary.", "Wavevectors q are in the reciprocal axes of the conventional cell.", "The remaining notes are on the crystal's structure and ground state.", "r²SCAN can give a metal moments that are too large, or that the real one lacks, and can choose the wrong order."], "caution": "Some of these results are doubtful; see the notes after them.", "values": {"has_imaginary_modes": false, "highest_frequency_cm-1": 1580, "optical_frequencies_at_gamma_cm-1": [77, 85, 85, 117, 132, 132, 139, 147, 147, 177, 177, 182, 218, 218, 271, 271, 284, 303, 303, 367, 1282, 1282, 1478, 1580], "frequencies_at_zone_boundary_cm-1": {"q = (0, 0, 3/2)": [55, 55, 65, 87, 87, 116, 119, 141, 141, 173, 173, 174, 174, 183, 195, 195, 205, 221, 221, 282, 301, 301, 359, 1301, 1301, 1439, 1576], "q = (1/2, 0, 1/2)": [59, 67, 75, 78, 93, 106, 115, 115, 130, 130, 160, 178, 183, 185, 202, 213, 220, 236, 268, 281, 303, 310, 356, 1272, 1370, 1418, 1571], "q = (0, 1/2, 1)": [65, 71, 79, 93, 112, 114, 114, 119, 127, 132, 158, 179, 191, 197, 198, 199, 219, 222, 257, 275, 304, 305, 344, 1299, 1363, 1397, 1571]}, "dispersion_cm-1": {"(ζ, 0, 0)": {"ζ = 0": [0, 0, 0, 77, 85, 85, 117, 132, 132, 139, 147, 147, 177, 177, 182, 218, 218, 271, 271, 284, 303, 303, 367, 1282, 1282, 1478, 1580], "ζ = 3/4*": [58, 67, 71, 91, 97, 108, 116, 129, 129, 135, 159, 176, 183, 184, 194, 216, 217, 227, 245, 282, 302, 305, 355, 1287, 1331, 1433, 1574], "ζ = 3/2": [65, 71, 79, 93, 112, 114, 114, 119, 127, 132, 158, 179, 191, 197, 198, 199, 219, 222, 257, 275, 304, 305, 344, 1299, 1363, 1397, 1571]}, "(ζ, ζ, 0)": {"ζ = 0": [0, 0, 0, 77, 85, 85, 117, 132, 132, 139, 147, 147, 177, 177, 182, 218, 218, 271, 271, 284, 303, 303, 367, 1282, 1282, 1478, 1580], "ζ = 1/3*": [68, 71, 81, 89, 96, 99, 109, 114, 133, 142, 162, 168, 187, 188, 200, 216, 216, 240, 260, 277, 306, 307, 347, 1290, 1375, 1396, 1570], "ζ = 1/2": [65, 71, 79, 93, 112, 114, 114, 119, 127, 132, 158, 179, 191, 197, 198, 199, 219, 222, 257, 275, 304, 305, 344, 1299, 1363, 1397, 1571]}, "(0, 0, ζ)": {"ζ = 0": [0, 0, 0, 77, 85, 85, 117, 132, 132, 139, 147, 147, 177, 177, 182, 218, 218, 271, 271, 284, 303, 303, 367, 1282, 1282, 1478, 1580], "ζ = 3/4*": [42, 42, 72, 89, 89, 90, 129, 133, 133, 146, 146, 161, 179, 179, 183, 216, 216, 247, 247, 284, 302, 302, 364, 1292, 1292, 1459, 1577], "ζ = 3/2": [55, 55, 65, 87, 87, 116, 119, 141, 141, 173, 173, 174, 174, 183, 195, 195, 205, 221, 221, 282, 301, 301, 359, 1301, 1301, 1439, 1576]}}, "density_of_states": {"bin_width_cm-1": 100, "percent_of_modes": [19, 36, 19, 11, 0, 0, 0, 0, 0, 0, 0, 0, 4, 4, 3, 4]}, "mean_frequency_cm-1": 358, "mean_frequency_by_element_cm-1": {"Li": 278, "O": 368}, "debye_temperature_of_the_mean_frequency_K": 687, "widest_gap_cm-1": 905, "branch_groups": [{"branches": 20, "range_cm-1": [0, 284], "kinetic_energy_percent": {"O": 95}}, {"branches": 2, "range_cm-1": [301, 310], "kinetic_energy_percent": {"Li": 54, "O": 46}}, {"branches": 1, "range_cm-1": [344, 367], "kinetic_energy_percent": {"Li": 86, "O": 14}}, {"branches": 3, "range_cm-1": [1272, 1478], "kinetic_energy_percent": {"O": 100}}, {"branches": 1, "range_cm-1": [1570, 1580], "kinetic_energy_percent": {"O": 100}}], "zero_point_energy_meV_per_atom": 66.6, "vibrational_free_energy_meV_per_atom": {"50 K": 66, "100 K": 63, "200 K": 47, "298 K": 22, "600 K": -91, "1000 K": -296}, "vibrational_entropy_J_per_K_mol_atoms": {"50 K": 2.9, "100 K": 9.4, "200 K": 20.5, "298 K": 28.2, "600 K": 43.0, "1000 K": 54.8}, "isochoric_heat_capacity_J_per_K_mol_atoms": {"50 K": 6.0, "100 K": 13.0, "200 K": 18.3, "298 K": 20.0, "600 K": 22.4, "1000 K": 23.8}, "isochoric_specific_heat_at_298_K_J_per_g_K": 1.33, "mean_on_site_force_constant_N_per_m": {"Li": 35, "O": 337}, "rms_displacement_along_one_axis_at_298_K_Å": {"Li": 0.171, "O": 0.18}, "rms_displacement_along_one_axis_at_0_K_Å": {"Li": 0.102, "O": 0.084}, "rms_displacement_by_axis_at_298_K_Å": {"Li": {"c": 0.138, "perpendicular to c": 0.185}, "O": {"c": 0.145, "perpendicular to c": 0.195}}}, "structure": {"cell": {"a": 5.764, "c": 11.387}, "sites": [["Li", "3a", 0, 0, 0], ["O", "6c", 0, 0, 0.4472], ["O", "18h", 0.1661, 0.8339, 0.7789]], "relaxed_in": "r²SCAN", "starting_structure": "a calculated one from the Alexandria database"}, "ground_state": {"method": "r²SCAN", "program": "dft", "energy_above_hull_meV_per_atom": 56, "magnetic_order": "ferrimagnetic", "kind_of_order_is_decided_in_this_method": false}, "notes_on_the_results": {"notes": ["The zone's boundary is listed only where a wave doubles the cell. The softest mode there has 100% of its kinetic energy on O, and moves the atoms mostly perpendicular to c. O moves furthest.", "It's calculated as a metal, without LO–TO splitting, so if the real crystal has a gap, the top of each band of modes may be too low.", "The remaining notes are on the crystal's structure and ground state.", "The crystal's relaxation began in space group P1 with 9 atoms in the primitive cell, and ended within 0.03 Å of the higher symmetry of space group R-3m.", "The magnetic order is undecided, since the lowest states are too close to rank with confidence.", "The crystal's O₂ or O₃ groups have unpaired electrons, which r²SCAN spreads into a band. The superoxides of K, Rb and Cs are really insulators (Kováčik et al., 2012, arXiv:1206.1423), and this crystal may well be one too."]}, "run_times": {"this_property": ["r²SCAN single point (9 atoms, 640 k-points, spin-polarised): 12 s on 4 vCPUs (AMD EPYC).", "r²SCAN single point, 53 runs (spin-polarised): from 14 s (9 atoms, 12×12×12 k-mesh) to 95 s (18 atoms, 864 k-points) on 16 vCPUs (AMD EPYC), summing to 45 min.", "phonopy, phonon spectrum and thermal properties from given force constants (9 atoms): 2 s on 4 vCPUs (AMD EPYC).", "phonopy, phonon density of states from given force constants (9 atoms): 2 s on 4 vCPUs (AMD EPYC).", "phonopy, phonon dispersion from given force constants (9 atoms): 2 s on 4 vCPUs (AMD EPYC).", "Together these used 12 vCPU-hours."]}}